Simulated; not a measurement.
{"formula": "CrNi12In3", "space_group": "P4/mmm", "property": "orbital make-up of the electronic states", "method": {"name": "r²SCAN, with Löwdin's projections of the states", "program": "our DFT code", "known_error": "In our tests on 61 crystals, our DFT code and VASP agreed within 0.05 eV on a centre and 1 point on a share nine times in ten, but another choice of orbitals often changes a share by 10 to 60% of itself, and typically moves a centre by 0.1 eV, or by 0.3 for an early metal's d and 0.7 for a metal's p."}, "notes": ["Our DFT code projects the states on free atoms' orbitals, made orthogonal by Löwdin's method, and our own script averages over energy, so counts and shares are approximate.", "A shell's centre is the mean energy of the middle 80% of its filled states, over all its element's atoms, and its marks are the means around their 10% and 90% points. Its count includes its share of the bonds, so a formally empty shell has one too.", "Energies are from the Fermi level, and states are counted down to −12 eV, or −17 for Cr 3d, In 5s and In 5p. A shell may have gaps between its marks, so its centre is a mean and needn't be a level. Weight in a distant band can pull a mark far out, and the centre too.", "Densities of states are of both spins, and are converged to about 5%, except beside narrow peaks and in dips. Those at the Fermi level are averaged over about 0.1 eV, so beside a steep edge they take in its tail.", "The rest of the states lies in shells that aren't named, such as most elements' outer s, or in no orbital, as between the atoms. Most metals' empty p shells aren't projected on, so their neighbours' counts and shares take in part of that weight.", "These states are calculated without spin–orbit coupling, which would split In 5p.", "The remaining notes are on the crystal's structure and ground state.", "r²SCAN puts the magnetic metals Cr, Fe and Co too low in energy beside many of their compounds, so one that has been made can seem unstable, most of all where that element is among its competing phases.", "r²SCAN can give a metal moments that are too large, or that the real one lacks, and can choose the wrong order."], "values": {"filled_shells": {"Cr 3d": {"electrons_per_atom": 5.1, "centre_eV": -2.52, "lower_mark_eV": -4.4, "upper_mark_eV": -0.5}, "Ni 3d": {"electrons_per_atom": 8.9, "centre_eV": -1.84, "lower_mark_eV": -3.5, "upper_mark_eV": -0.6}, "In 5s": {"electrons_per_atom": 1.3, "centre_eV": -6.73, "lower_mark_eV": -9.2, "upper_mark_eV": -2.2}, "In 5p": {"electrons_per_atom": 2.5, "centre_eV": -4.09, "lower_mark_eV": -7.3, "upper_mark_eV": -1.7}}, "states_at_the_fermi_level_per_eV_per_atom": 0.81, "mean_states_per_eV_per_atom_in_ranges_from_the_fermi_level": {"−1.5 to 0 eV": 2.04, "−0.3 to 0 eV": 0.8, "0 to 0.3 eV": 0.73, "0 to 1.5 eV": 0.56}, "shares_at_the_fermi_level_percent": {"Ni 3d": 84, "Cr 3d": 7, "In 5p": 3, "In 5s": 1, "the rest": 4}, "states_at_the_fermi_level_per_eV_per_atom_of_its_element": {"Cr 3d": 0.91, "Ni 3d": 0.91, "In 5s": 0.064, "In 5p": 0.13}}, "structure": {"cell": {"a": 3.657, "c": 14.585}, "sites": [["Cr", "1a", 0, 0, 0], ["Ni", "1c", 0.5, 0.5, 0], ["Ni", "1d", 0.5, 0.5, 0.5], ["Ni", "2h", 0.5, 0.5, 0.2429], ["Ni", "4i", 0, 0.5, 0.1138], ["Ni", "4i", 0, 0.5, 0.3718], ["In", "1b", 0, 0, 0.5], ["In", "2g", 0, 0, 0.2439]], "relaxed_in": "r²SCAN", "starting_structure": "a guess, made by putting other elements into a structure that a learned potential had relaxed, and scaling its cell"}, "ground_state": {"method": "r²SCAN", "program": "our DFT code", "energy_above_hull_meV_per_atom": 59, "magnetic_order": "ferrimagnetic"}, "notes_on_the_results": {"notes": ["Within 1.5 eV of the Fermi level the density of states, per eV and atom and averaged over about 0.1 eV, is highest (2.99) at −0.95 eV. Within 1.5 eV of the Fermi level it is lowest (0.39) at +0.80 eV."]}, "run_times": {"this_property": ["Our DFT code, r²SCAN single point with density of states (16 atoms, 300 k-points, 1,620-point k-mesh for the density of states, spin-polarised): 2.2 min on 16 vCPUs (Intel Xeon)."]}}